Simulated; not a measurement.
{"formula": "CaCuO2", "space_group": "Cmcm", "property": "altermagnetism and spin splitting", "method": {"name": "r²SCAN+U (U = 3 eV on Cu)", "program": "dft", "known_error": "Its classing of a given order agreed with a second analysis for all 137 antiferromagnets in our tests, so it is as sure as the calculated order and structure."}, "notes": ["In the calculated order, spins are opposed in half of the Cu–Cu pairs at 2.75 Å and in all at 3.30 Å. The real crystal's pattern can be another.", "The remaining notes are on the crystal's structure and ground state.", "In our tests on ten oxides and oxychlorides of divalent Cu, the gap in r²SCAN with a U missed measured ones by 0.4 eV on average, and was from 1.0 too narrow to 0.4 too wide.", "r²SCAN+U can choose the wrong magnetic order, or give one to a crystal that really has none."], "caution": "The crystal's structure or ground state is in some doubt; see the notes after the results.", "structure": {"cell": {"a": 3.296, "b": 15.853, "c": 3.825}, "sites": [["Ca", "4c", 0, 0.1722, 0.25], ["Cu", "4c", 0, 0.4376, 0.25], ["O", "4c", 0, 0.3166, 0.25], ["O", "4c", 0, 0.5595, 0.25]], "relaxed_in": "r²SCAN+U (U = 3 eV on Cu)", "starting_structure": "a calculated one from the Alexandria database"}, "values": {"is_altermagnet": false, "largest_spin_moment_within_a_sphere_μB": 0.59}, "measured": ["Measured on CaCuO2 (P4/mmm): ordered moment 0.51 μB (for Cu)."], "ground_state": {"method": "r²SCAN+U", "program": "dft", "energy_above_hull_meV_per_atom": 18, "magnetic_order": "antiferromagnetic"}, "notes_on_the_results": {"notes": ["It isn't an altermagnet, since a translation takes one spin's atoms to the other's, which makes the two spins' bands the same at every k-point. None of the orders that were searched is one.", "The remaining notes are on the crystal's structure and ground state.", "Another structure of this formula, one from the Materials Project in space group P4/mmm, lies 5 meV per atom below the crystal."]}}